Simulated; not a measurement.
{"formula": "Ca2GeO4", "space_group": "Pnma", "property": "thermal expansion", "method": {"name": "the quasi-harmonic approximation to first order (Grüneisen's relation), by finite displacements in r²SCAN", "program": "The DFT code for the forces and stresses, with our own scripts for the phonons and their sums", "known_error": "In our test of r²SCAN on 31 insulators without moments, mostly simple and all bonded in three dimensions, which left out unsettled results, the mean coefficient near 300 K was typically 9% from the measured one, and nine in ten were within 20%."}, "notes": ["Wavevectors q are in the reciprocal axes of the conventional cell.", "The remaining notes are on the crystal's structure and ground state.", "The gap in r²SCAN is typically 20 to 30% too narrow, by our tests."], "caution": "The crystal's structure or ground state is in some doubt; see the notes after the results.", "values": {"mean_linear_expansion_at_300_K_1e-6_per_K": null}, "structure": {"cell": {"a": 11.388, "b": 6.778, "c": 5.238}, "sites": [["Ca", "4a", 0, 0, 0], ["Ca", "4c", 0.2204, 0.25, 0.4922], ["Ge", "4c", 0.4039, 0.25, 0.9303], ["O", "4c", 0.0461, 0.25, 0.7124], ["O", "4c", 0.4072, 0.25, 0.2634], ["O", "8d", 0.1637, 0.5438, 0.2837]], "relaxed_in": "r²SCAN", "starting_structure": "a measured one from the Crystallography Open Database"}, "ground_state": {"method": "r²SCAN", "program": "dft", "energy_above_hull_meV_per_atom": 0, "magnetic_order": "none"}, "notes_on_the_results": {"notes": ["The expansion isn't settled, since its modes vary too much over the zone: a set of wavevectors and a finer one give mean linear coefficients of 8.6 and 8.3 × 10⁻⁶/K, and differ by up to 3.0 along an axis. The numbers that follow may be far off, and aren't counted as results. The phonons are frozen waves at 2 special wavevectors, in supercells of up to 56 atoms, with the crystal pulled and pushed by up to 0.8%. As a check, a set that samples the zone more coarsely (one special wavevector, in a supercell of 56 atoms) gives a mean coefficient of 8.6 × 10⁻⁶/K and a mean Grüneisen parameter of 1.04, both at 300 K. Along an axis the two sets' coefficients differ by up to 3.0 × 10⁻⁶/K. Both sets were chosen by the learned potentials PET-OMAD and PET-MAD, which give 8.8 and 9.2 × 10⁻⁶/K for the mean coefficient at 300 K, on structures that the potentials relaxed and DFT didn't.", "At 300 K the mean linear coefficient is 8.3 × 10⁻⁶/K: 9.2 along a, 9.2 along b and 6.5 along c. The mean coefficient is 2.9 at 100 K, 6.7 at 200 K, 9.1 at 400 K, 9.5 at 500 K, 10.0 at 700 K, 10.2 at 1000 K and 10.3 at 1300 K, and averages 9.7 from 300 to 1000 K. The modes and the stiffness are kept as at 0 K, so above 300 K a real crystal's coefficient usually rises further than these do.", "At 300 K the coefficient is the mean Grüneisen parameter, 1.01, times the heat capacity, 2.20 J/(K cm³), over three times the bulk modulus, 88.9 GPa by Reuss's bound, all at the volume that zero-point motion gives at 0 K. The first two multiply to the thermal pressure coefficient, by which the pressure rises at fixed volume: 2.22 MPa/K. The full quasi-harmonic approximation, which lets the crystal soften as it swells and here, as a simplification, takes each frequency as a straight line in the strain, gives 8.6 × 10⁻⁶/K, and in insulators tends to overshoot.", "The lowest third of the modes, at 155 cm⁻¹ on average and with 50% of their kinetic energy on Ca, have a Grüneisen parameter of 0.71, and add 2.4 × 10⁻⁶/K to the mean coefficient. For the middle third (306 cm⁻¹, 62% on O) those are 1.51 and 4.5, and for the highest (595 cm⁻¹, 85% on O) 0.73 and 1.4. In the coarser set of wavevectors the parameters differ from these by up to 0.11, and the frequencies by up to 5%. Modes with a negative Grüneisen parameter cancel 9% of what the rest adds. In the coarser set that share is 4%.", "If the cell were held, the thermal pressure would grow by 2.08 along a, 2.32 along b and 2.35 along c, in MPa/K. The compliances that turn that into strain, at the volume of 0 K, are S₁₁ = 11.2, S₂₂ = 9.12, S₃₃ = 7.11, S₁₂ = −3.43, S₁₃ = −2.62 and S₂₃ = −2.05 per TPa.", "Zero-point motion changes the static crystal's volume by +0.76%, and warming to 300 K by a further +0.40%, which makes 14.61 Å³ per atom. That takes the bulk modulus from the static crystal's 91.6 GPa to 87.5. The heat capacity at 300 K is 19.3 J/(K·mol of atoms) at constant volume, and 19.5 at constant pressure.", "The calculated modes' frequencies follow, in cm⁻¹ at the volume of 0 K, with each one's Grüneisen parameter under an even pressure in brackets. At q = (1/2, 0, 0), which stands for 50.0% of the zone: 2 × 49 (0.57), 2 × 56 (1.19), 2 × 83 (1.37), 2 × 112 (−1.00), 2 × 134 (0.22), 2 × 138 (0.30), 2 × 161 (0.97), 2 × 171 (0.77), 2 × 185 (0.97), 2 × 199 (1.50), 2 × 207 (1.01), 2 × 214 (1.35), 2 × 216 (1.81), 2 × 232 (2.21), 2 × 233 (1.67), 2 × 253 (1.53), 2 × 265 (1.55), 2 × 281 (1.63), 2 × 286 (1.27), 2 × 291 (1.60), 2 × 296 (2.35), 2 × 303 (1.73), 2 × 310 (1.18), 2 × 345 (1.30), 2 × 347 (1.10), 2 × 358 (1.42), 2 × 361 (0.81), 2 × 378 (0.95), 2 × 396 (1.13), 2 × 417 (0.86), 2 × 420 (0.77), 2 × 456 (0.91), 2 × 462 (0.55), 2 × 466 (0.84), 2 × 657 (0.62), 2 × 673 (0.57), 2 × 687 (0.52), 2 × 724 (0.63), 2 × 730 (0.57), 2 × 736 (0.66), 2 × 743 (0.74), 2 × 750 (0.67). At q = (1/2, 0, 1/2), which stands for 50.0% of the zone: 2 × 88 (−1.88), 2 × 89 (−1.53), 2 × 96 (−2.00), 2 × 118 (0.82), 2 × 119 (0.57), 2 × 129 (0.85), 2 × 140 (0.98), 2 × 164 (0.25), 2 × 191 (1.10), 2 × 200 (1.88), 2 × 202 (1.51), 2 × 207 (1.37), 2 × 213 (1.72), 2 × 238 (1.45), 2 × 241 (1.72), 2 × 244 (1.95), 2 × 253 (1.38), 2 × 270 (1.41), 2 × 272 (1.84), 2 × 280 (2.12), 2 × 287 (2.48), 2 × 297 (2.16), 2 × 301 (2.07), 2 × 336 (1.51), 2 × 360 (0.53), 2 × 360 (1.22), 2 × 367 (0.50), 2 × 379 (1.21), 2 × 405 (0.71), 2 × 414 (1.01), 2 × 421 (0.46), 2 × 426 (0.74), 2 × 476 (1.00), 2 × 482 (0.92), 2 × 667 (0.60), 2 × 675 (0.63), 4 × 679 (0.55), 2 × 729 (0.57), 2 × 731 (0.55), 2 × 759 (0.72), 2 × 788 (0.71).", "In DFT the crystal has no imaginary mode at the wavevectors that were calculated for these numbers, near the volume that zero-point motion gives it. It is stable throughout the zone in the learned potentials PET-OMAD, PET-MAD and PET-OMat, on structures that the potentials relaxed and DFT didn't. Left out are defects, melting and other changes of phase, and any anharmonicity beyond the modes' shift with strain.", "A separate calculation of its harmonic spectrum, by frozen waves, found no imaginary mode at its own wavevectors.", "The remaining notes are on the crystal's structure and ground state.", "Learned potentials relaxed some other structures of this formula and put them higher, and DFT didn't calculate them, so one may still be lower."]}, "run_times": {"this_property": ["The learned potential PET-OMAD, relaxation, and quasi-harmonic phonons in supercells (28-atom unit cell): 13 min on 4 vCPUs (AMD EPYC).", "The learned potential PET-MAD, relaxation, and quasi-harmonic phonons in supercells (28-atom unit cell): 10 min on 4 vCPUs (Intel Xeon).", "The learned potential PET-OMat, relaxation, and quasi-harmonic phonons in supercells (28-atom unit cell): 6.8 min on 4 vCPUs (Intel Xeon).", "r²SCAN single point, 38 runs (28 atoms, 60 k-points): 16 to 32 s each on 4 vCPUs (AMD EPYC), summing to 13 min.", "r²SCAN single point, 228 runs (56 atoms): from 11 s (12 k-points) to 30 s (18 k-points) on 16 vCPUs (AMD EPYC), summing to 69 min.", "Together these used 21 vCPU-hours."]}}